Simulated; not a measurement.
{"formula": "La2Ru2Si2B", "space_group": "C2/m", "property": "orbital make-up of the electronic states", "method": {"name": "r²SCAN, with Löwdin's projections of the states", "program": "our DFT code", "known_error": "In our tests on 61 crystals, our DFT code and VASP agreed within 0.05 eV on a centre and 1 point on a share nine times in ten, but another choice of orbitals often changes a share by 10 to 60% of itself, and typically moves a centre by 0.1 eV, or by 0.3 for an early metal's d and 0.7 for a metal's p."}, "notes": ["Our DFT code projects the states on free atoms' orbitals, made orthogonal by Löwdin's method, and our own script averages over energy, so counts and shares are approximate.", "A shell's centre is the mean energy of the middle 80% of its filled states, over all its element's atoms, and its marks are the means around their 10% and 90% points. Its count includes its share of the bonds, so a formally empty shell has one too.", "Energies are from the Fermi level, and states are counted down to −12 eV, or −17 for La 5d, Si 3p and B 2p. A shell may have gaps between its marks, so its centre is a mean and needn't be a level. Weight in a distant band can pull a mark far out, and the centre too.", "Densities of states are of both spins, and are converged to about 5%, except beside narrow peaks and in dips. Those at the Fermi level are averaged over about 0.1 eV, so beside a steep edge they take in its tail.", "The rest of the states lies in shells that aren't named, such as most elements' outer s, or in no orbital, as between the atoms. Most metals' empty p shells aren't projected on, so their neighbours' counts and shares take in part of that weight.", "The d shell of La is wide enough to take in part of the neighbours' states, so its weight in the filled states and at the Fermi level can be too high.", "The f shell of La is empty in the free atom, so its count is mixed in from other states, and its weight in the filled states and at the Fermi level depends much on the projection."], "values": {"filled_shells": {"La 5d": {"electrons_per_atom": 2.1, "centre_eV": -2.46, "lower_mark_eV": -7.1, "upper_mark_eV": -0.4}, "La 4f": {"electrons_per_atom": 0.2, "centre_eV": -1.97, "lower_mark_eV": -5.3, "upper_mark_eV": -0.3}, "Ru 4d": {"electrons_per_atom": 7.4, "centre_eV": -2.83, "lower_mark_eV": -5.1, "upper_mark_eV": -1.1}, "Si 3p": {"electrons_per_atom": 2.7, "centre_eV": -2.88, "lower_mark_eV": -4.6, "upper_mark_eV": -0.9}, "B 2p": {"electrons_per_atom": 2.2, "centre_eV": -2.82, "lower_mark_eV": -4.4, "upper_mark_eV": -1.0}}, "states_at_the_fermi_level_per_eV_per_atom": 0.44, "mean_states_per_eV_per_atom_in_ranges_from_the_fermi_level": {"−1.5 to 0 eV": 0.59, "−0.3 to 0 eV": 0.41, "0 to 0.3 eV": 0.4, "0 to 1.5 eV": 0.5}, "shares_at_the_fermi_level_percent": {"La 5d": 44, "Ru 4d": 27, "Si 3p": 11, "B 2p": 6, "La 4f": 3, "the rest": 9}, "states_at_the_fermi_level_per_eV_per_atom_of_its_element": {"La 5d": 0.67, "La 4f": 0.052, "Ru 4d": 0.41, "Si 3p": 0.16, "B 2p": 0.18}}, "structure": {"cell": {"a": 11.512, "b": 4.251, "c": 7.336, "beta": 130.01}, "sites": [["La", "4i", 0.4394, 0, 0.1847], ["Ru", "4i", 0.204, 0, 0.3141], ["Si", "4i", 0.1823, 0, 0.6168], ["B", "2a", 0, 0, 0]], "relaxed_in": "r²SCAN", "starting_structure": "a calculated one from the Alexandria database"}, "ground_state": {"method": "r²SCAN", "program": "our DFT code", "energy_above_hull_meV_per_atom": 3, "magnetic_order": "none"}, "notes_on_the_results": {"notes": ["Within 1.5 eV of the Fermi level the density of states, per eV and atom and averaged over about 0.1 eV, is highest (0.77) at −1.45 eV. Within 1.5 eV of the Fermi level it is lowest (0.35) at +0.30 eV."]}, "run_times": {"this_property": ["Our DFT code, r²SCAN single point with density of states (7 atoms, 10×10×10 k-mesh, 18×18×18 k-mesh for the density of states): 58 s on 16 vCPUs (AMD EPYC)."]}}